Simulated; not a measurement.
{"formula": "CaBiO3", "space_group": "R3", "property": "relaxed structure and formation energy", "method": {"name": "r²SCAN", "program": "dft", "known_error": "On oxides and halides in our tests, it missed measured formation enthalpies by 0.07 eV per atom and volumes by 1% on average. Its competing phases and elements may have used one too. Put on one zero, their energies agreed within 0.13 meV per atom in nine of ten, but about one magnetic run in fifty ended in another state."}, "notes": ["A learned potential took the relaxation's first steps, and DFT finished it. No distortion of lower symmetry was looked for, except any that an order of spins or orbitals brings, so the crystal may be unstable against one.", "The values with spin–orbit coupling rest on a further run, with no atom moved. All the others leave it out. In our tests on four compounds of Pb, formation energies lay 0.12 eV per atom below measured enthalpies on average without the coupling, and 0.03 below with it.", "The hull is built from a list of measured and predicted phases of these elements, in the same method. Most of those were relaxed by a learned potential and then loosely by DFT, which in a few left the potential's cell as it was.", "Without spin–orbit coupling, which lowers free atoms of Tl, Pb, Bi and Po, the cohesive energy is too high.", "A label such as Ca1 counts that element's sites, in the structure's order.", "The formation energy is relative to fcc Ca, rhombohedral Bi and O₂ molecules.", "The gap in r²SCAN is typically 20 to 30% too narrow, by our tests."], "values": {"formation_energy_eV_per_atom": -2.003, "energy_above_hull_meV_per_atom": 12, "cohesive_energy_eV_per_atom": 4.58, "band_gap_eV": 2.02, "gap_is_direct": false, "least_direct_gap_eV": 2.2, "density_g_per_cm3": 6.64, "volume_Å3_per_atom": 14.87, "magnetic_order": "none", "formation_energy_with_spin_orbit_eV_per_atom": -1.908, "band_gap_with_spin_orbit_eV": 2.01, "least_direct_gap_with_spin_orbit_eV": 2.19, "dimensions_of_bonding": 3, "is_polar": true, "nearest_neighbours_Å": {"Bi–O": 2.11, "Ca–O": 2.27}, "neighbours": {"Ca1": "6 O (3 at 2.27 and 3 at 2.42 Å) [CaO₆ octahedron, angles 78 to 102°]", "Ca2": "6 O (3 at 2.40 and 3 at 2.45 Å) [CaO₆ octahedron, angles 70 to 109°]", "Bi1": "6 O (3 at 2.11 and 3 at 2.13 Å) [BiO₆ octahedron, angles 83 to 100°]", "Bi2": "6 O (3 at 2.35 and 3 at 2.42 Å)", "O1": "2 Bi at 2.11 and 2.42 Å and 2 Ca at 2.40 and 2.42 Å", "O2": "2 Bi at 2.13 and 2.35 Å and 2 Ca at 2.27 and 2.45 Å"}, "shortest_distances_of_other_pairs_Å": {"Ca–Bi": 3.21, "Bi–Bi": 3.44, "Ca–Ca": 3.49}, "lowest_mixture_of_other_formulas": [{"formula": "Ca4Bi2O9", "space_group": "P2_1/c", "share_of_atoms": 0.643, "formation_energy_eV_per_atom": -2.258, "structure_is_by_analogy": true}, {"formula": "CaBi2O4", "space_group": "C2/c", "share_of_atoms": 0.2, "formation_energy_eV_per_atom": -1.875, "structure_is_from": "the Materials Project"}, {"formula": "Bi4O7", "space_group": "P-1", "share_of_atoms": 0.157, "formation_energy_eV_per_atom": -1.197, "structure_is_from": "the Materials Project"}], "energy_above_that_mixture_meV_per_atom": 12}, "structure": {"cell": {"a": 5.853, "c": 15.031}, "sites": [["Ca", "3a", 0, 0, 0], ["Ca", "3a", 0, 0, 0.2766], ["Bi", "3a", 0, 0, 0.4905], ["Bi", "3a", 0, 0, 0.78], ["O", "9b", 0.0572, 0.7138, 0.5566], ["O", "9b", 0.0695, 0.3779, 0.0656]], "relaxed_in": "r²SCAN", "before_relaxation": {"source": "a calculated one from the Open Quantum Materials Database", "space_group": "R3", "cell": {"a": 5.867, "c": 15.041}, "sites": [["Ca", "3a", 0, 0, 0], ["Ca", "3a", 0, 0, 0.2764], ["Bi", "3a", 0, 0, 0.4908], ["Bi", "3a", 0, 0, 0.7795], ["O", "9b", 0.0536, 0.7091, 0.557], ["O", "9b", 0.0674, 0.3778, 0.0641]]}}, "notes_on_the_results": {"notes": ["Through its 6 O, each Ca shares a face with 1 Bi, edges with 3 Ca, and corners with 9 Bi. Through its 6 O, each Bi shares a face with 1 Ca, edges with 3 Bi, and corners with 9 Ca.", "Another structure of this formula, one from OQMD in space group R3 too but with its atoms arranged differently, lies 12 meV per atom below the crystal. That structure has a formation energy of −2.016 eV per atom and 14.8 Å³ per atom, and is listed with 10 atoms in its primitive cell. On its own mesh of k-points, that structure's gap is 2.3 eV in r²SCAN.", "No moments survive from a start with parallel spins.", "The band gap is indirect, from the zone-boundary point k = (0, 0, 1.5) to Γ. The least direct gap lies at the zone-boundary point k = (0, 0.5, 1). Here k is in the reciprocal axes of the conventional cell."]}, "run_times": {"relaxation_and_ground_state": ["The learned potential PET-MAD, first guess at the structure, which DFT may not use (10 atoms): 10 s on 4 vCPUs (Intel Xeon).", "r²SCAN single point, 3 runs (10 atoms): from 6 s (50 k-points) to 18 s (320 k-points) on 4 vCPUs (AMD EPYC), summing to 35 s.", "r²SCAN relaxation (10 atoms, 4×4×4 k-mesh, 7 steps): 14 s on 4 vCPUs (AMD EPYC).", "r²SCAN single point with band energies, 2 runs (10 atoms, 4×4×4 k-mesh): 17 s (bands at 81 k-points) and 17 s (bands at 58 k-points) on 4 vCPUs (AMD EPYC).", "r²SCAN+SOC single point with band energies (10 atoms, 50 k-points, bands at 9 k-points): 18 s on 4 vCPUs (AMD EPYC).", "Together these used 7.4 vCPU-minutes."]}}